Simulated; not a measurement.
{"series": "CoCp2* → Co(cyclo[CCHCHCHCH])(Cp)* + H* (Cp is cyclopentadienyl, C5H5) on CoSi(100)", "what_changes": "the layer that covers the face", "about": "These values are gathered from the members' own records, and the series may have further members that aren't given here. A pair of members is compared in the methods that have both. The methods disagree on it if two put it in opposite orders, each by more than any stated margin, and it's otherwise too close to tell if one is within that margin. Signs are counted likewise. A percentage is null where the mean size is within the margin. Agreement between methods doesn't show that they're right.", "quantities": [{"quantity": "the top above the free molecule, in eV", "methods_and_checks": ["Plane-wave PAW DFT. rev-vdW-DF2 made the structures and vibrations, from starts that learned potentials proposed, and r²SCAN+rVV10, optB88-vdW and RPBE are single points on those structures. optB88-vdW is close kin to rev-vdW-DF2, so their agreement shows little. RPBE has no dispersion, so it binds large fragments too weakly, to the slab and to each other. A star marks what is adsorbed. Energies are electronic, with no zero-point energy unless they say so. PET-MAD ran with D3 dispersion. A covered cell keeps its whole layer, and no barrier to getting through that is counted. Against 15 barriers of small molecules on Ru, Rh, Ir and NiAl, derived from measurements (three are those of functionals that match molecular beams, one of them RPBE), the mean absolute error was 0.41 eV (46% of the mean size) in rev-vdW-DF2, 0.50 (55%) in r²SCAN+rVV10, 0.35 (39%) in optB88-vdW and 0.16 (18%) in RPBE. On average rev-vdW-DF2 put the 7 from the gas 0.56 eV (77%) too low, the 5 splittings on the surface 0.29 eV (31%) too low and the 3 recombinations 0.28 eV (22%) too high. In rev-vdW-DF2, 29 differences between them of over 0.2 eV (0.87 on average) were 58% off, and 86% had the right sign. So rev-vdW-DF2 missed our pass mark (0.2 eV and 25%, with differences under 50% off and 85% right in sign). RPBE met it. Trends between faces are barely tested. No measured case had a halogen, a precursor or a large ligand, or was on Mo or a silicide. That check is of clean faces. Among spectators only two values were checked, water's binding among O on Ru and CO's barrier to burning among O on Rh (with 0.44 of a layer, against the measured 0.5), and the mean absolute error was 0.18 eV (20% of the mean size) in rev-vdW-DF2, 0.33 (37%) in r²SCAN+rVV10, 0.18 (21%) in optB88-vdW and 0.27 (30%) in RPBE. These are too few for a pass."], "members": [{"member": "none", "rev-vdW-DF2": -1.21, "r²SCAN+rVV10": -1.25, "optB88-vdW": -1.16, "RPBE": 0.11}, {"member": "(Cp)*, 3 in the cell, or 1.9 a nm² (Cp is cyclopentadienyl, C5H5)", "note": "Its own record lists doubts.", "rev-vdW-DF2": -1.19, "r²SCAN+rVV10": -1.2, "optB88-vdW": -1.22, "RPBE": 0.5}, {"member": "N(CH3)2*, 4 in the cell, or 2.6 a nm²", "note": "Its own record lists doubts.", "rev-vdW-DF2": -0.67, "r²SCAN+rVV10": -0.72, "optB88-vdW": -0.7, "RPBE": 1.15}, {"member": "I*, 6 in the cell, or 3.8 a nm²", "note": "Its own record lists doubts.", "rev-vdW-DF2": -1.91, "r²SCAN+rVV10": -2.02, "optB88-vdW": -1.96, "RPBE": -0.15}, {"member": "CH3*, 8 in the cell, or 5.1 a nm²", "note": "Its own record lists doubts.", "rev-vdW-DF2": -0.72, "r²SCAN+rVV10": -0.58, "optB88-vdW": -0.87, "RPBE": 1.0}, {"member": "Cl*, 10 in the cell, or 6.4 a nm²", "note": "Its own record lists doubts.", "rev-vdW-DF2": -1.47, "r²SCAN+rVV10": -1.52, "optB88-vdW": -1.53, "RPBE": 0.57}, {"member": "H*, 16 in the cell, or 10.2 a nm²", "note": "Its own record lists doubts.", "rev-vdW-DF2": -0.78, "r²SCAN+rVV10": -0.77, "optB88-vdW": -0.73, "RPBE": 0.7}, {"member": "Si*, 22 in the cell, or 14.1 a nm²", "note": "Its own record lists doubts.", "rev-vdW-DF2": -0.66, "r²SCAN+rVV10": -0.38, "optB88-vdW": -0.69, "RPBE": 0.59}, {"member": "Co*, 32 in the cell, or 20.5 a nm²", "note": "Its own record lists doubts.", "rev-vdW-DF2": -1.34, "optB88-vdW": -1.1, "RPBE": 0.83}]}]}